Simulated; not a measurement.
{"formula": "Ba2GaBiSb", "space_group": "Pmmn", "property": "electric field gradients and quadrupole couplings", "method": {"name": "r²SCAN+rVV10", "program": "dft", "known_error": "In our tests on 74 crystals, 83 quadrupole couplings of various elements lay typically 10% from the measured ones, and within 25% four times in five, though small ones can be far off."}, "notes": ["The gradients are for atoms at rest. Vzz is the tensor's principal value of largest size. A coupling is the size of eQVzz/h, for the isotope's tabulated quadrupole moment Q (Stone, IAEA, INDC(NDS)-0833, 2021, and for Bi arXiv:2503.19488). The gradients are calculated with harder PAW data than usual, which can change the gradients at elements other than Bi by about a tenth.", "Spin–orbit coupling is left out, which can move the gradients at and beside Bi and Sb. In our tests it moved some heavy elements' by next to nothing, and Bi's in Bi₂Se₃ by over half."], "caution": "Some of these results are doubtful; see the notes after them.", "structure": {"origin_choice": 2, "cell": {"a": 5.051, "b": 9.007, "c": 8.312}, "sites": [["Ba", "4e", 0.25, 0.0017, 0.2318], ["Ga", "2a", 0.25, 0.25, 0.5779], ["Bi", "2b", 0.25, 0.75, 0.5734], ["Sb", "2a", 0.25, 0.25, 0.8942]], "relaxed_in": "r²SCAN+rVV10", "starting_structure": "a calculated one from the Alexandria database"}, "values": {"sites": {"Ba": {"Vzz_1e21_V_per_m2": -0.65, "asymmetry": 0.8, "isotope": "137Ba", "quadrupole_coupling_size_MHz": 3.7, "highest_NQR_line_MHz": 2.04}, "Ga": {"Vzz_1e21_V_per_m2": 7.93, "asymmetry": 0.95, "isotope": "69Ga", "quadrupole_coupling_size_MHz": 32.8, "highest_NQR_line_MHz": 18.7}, "Bi": {"Vzz_1e21_V_per_m2": 69.5, "asymmetry": 0.17, "Vzz_axis": "along a", "isotope": "209Bi", "quadrupole_coupling_size_MHz": 709, "highest_NQR_line_MHz": 118}, "Sb": {"Vzz_1e21_V_per_m2": 21.8, "asymmetry": 0.54, "isotope": "121Sb", "quadrupole_coupling_size_MHz": 287, "highest_NQR_line_MHz": 81.8}}}, "ground_state": {"method": "r²SCAN+rVV10", "program": "dft", "energy_above_hull_meV_per_atom": 66, "magnetic_order": "none"}, "notes_on_the_results": {"notes": ["By Löwdin's projections, Bi's p orbital along the axis of Vzz holds 0.94 electrons, and the two across it 1.29 each on average. These counts move charge from anions to cations, so they compare only between sites with like neighbours, and to about 0.03 electron. In our tests such counts followed large changes of a gradient, but not always those of about 10%.", "At Ba, Ga and Sb, a coarser mesh of k-points may change the gradient by up to a quarter, or by 0.04 × 10²¹ V/m² where it is small.", "Where the asymmetry is near 1, Vzz's sign and axis say little.", "The remaining notes are on the crystal's structure and ground state.", "The crystal's relaxation began in space group P2_1/m with 10 atoms in the primitive cell, and ended within 0.03 Å of the higher symmetry of space group Pmmn."]}, "run_times": {"this_property": ["r²SCAN+rVV10 single point with electric field gradients, 2 runs (10 atoms, 800 eV cutoff): 96 s (504 k-points) and 2.9 min (1,078 k-points) on 16 vCPUs (AMD EPYC).", "r²SCAN+rVV10 single point (10 atoms, 224 k-points): 22 s on 16 vCPUs (AMD EPYC).", "Together these used 77 vCPU-minutes."]}}